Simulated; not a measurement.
{"formula": "Ca2SbBr", "space_group": "C2/c", "property": "refractive index and optical absorption", "method": {"name": "r²SCAN+rVV10 by independent particles, moved to HSE06's gap, without excitons, local fields, phonons or spin–orbit coupling", "program": "dft", "known_error": "In our tests on 54 crystals with direct gaps over 1.2 eV, it missed the refractive index measured below the gap by 3% on average, while Abbe numbers were about a quarter too high, and absorption near the edge was often only half the measured."}, "notes": ["If p, d or f levels of Sb form a band edge, spin–orbit coupling mixes them, which can brighten a weak or forbidden transition, though not one that parity forbids, and can shrink the spread between polarisations.", "The onsets share the error of HSE06's gap. In our tests on 150 semiconductors to which it gave 1 to 4 eV, HSE06 missed the measured gap by 0.3 eV on average, and was up to about 1 eV too narrow in ionic ones.", "The remaining notes are on the crystal's structure and ground state.", "The gap in r²SCAN+rVV10 is typically 20 to 30% too narrow, by our tests."], "caution": "Some of these results are doubtful; see the notes after them.", "structure": {"cell": {"a": 8.818, "b": 17.66, "c": 7.719, "beta": 124.3}, "sites": [["Ca", "8f", 0.2402, 0.0618, 0.2291], ["Ca", "8f", 0.2423, 0.1872, 0.7703], ["Sb", "4e", 0, 0.6824, 0.25], ["Sb", "4e", 0, 0.9425, 0.25], ["Br", "4e", 0, 0.1949, 0.25], ["Br", "4e", 0, 0.4304, 0.25]], "relaxed_in": "r²SCAN+rVV10", "starting_structure": "a calculated one from the Alexandria database"}, "values": {"refractive_index_at_long_wavelengths": 2.51, "electronic_permittivity": 6.3, "refractive_index_at_589_nm": 3.08, "refractive_index_at_589_nm_by_polarisation": {"at 15° from a": 2.88, "along b": 3.01, "at 49° from c": 3.35}, "birefringence_at_long_wavelengths": 0.071, "birefringence_at_589_nm": 0.47, "abbe_number": null, "onset_of_direct_absorption_at_1_per_μm_eV": 2.04, "onset_above_band_gap_eV": 0.38, "onset_of_direct_absorption_at_10_per_μm_eV": 2.42, "direct_absorption_at_589_nm_per_μm": 3.2, "efficiency_of_an_ideal_solar_cell_0.5_μm_thick_by_direct_absorption_percent": 17.0}, "ground_state": {"method": "r²SCAN+rVV10", "program": "dft", "energy_above_hull_meV_per_atom": 30, "magnetic_order": "none"}, "notes_on_the_results": {"notes": ["Every transition is moved up by 0.37 eV, which makes the least direct gap 1.66 eV, as in HSE06. That is also its band gap.", "The transition across r²SCAN+rVV10's least direct gap, at Γ, is forbidden or nearly so: its Kane energy 2|p|²/m is under 0.01 eV. The first transition at that point whose mean Kane energy is 1 eV or more lies 0.51 eV higher.", "Direct absorption that is under 1 per μm, but can still matter in a thick piece, begins at the least direct gap of 1.66 eV.", "Some polarisation reaches 1 per μm at 2.02 eV, and at 2.19 eV all of them do, a spread of 0.17 eV. The first polarisation lies at 47° from c and the last at 11° from a, 89° apart.", "Up to 9 eV, the mean ε₂, smoothed by 0.1 eV, has a peak of 6.7 at 4.5 eV.", "Light of 589 nm lies above the direct gap, so the index there is the real part of a complex one, which we haven't tested and which can change fast with the wavelength. The mean index rises by 0.2965 from 656 to 486 nm, for an Abbe number of 7.0, which doesn't count, since the crystal absorbs at or near those wavelengths.", "Sunlight (AM1.5G) offers 23.8 mA/cm² above the band gap of 1.66 eV, of which a film 500 nm thick on a mirror, with no reflection at its front, absorbs 13.8. With only the radiative loss of a perfect absorber with that gap, a film's efficiency would be 17.0%.", "Spin–orbit coupling, which is left out, narrows the least direct gap by 0.08 eV, and may move the onsets by as much."]}, "run_times": {"this_property": ["HSE06 single point with band energies (16 atoms, 36 k-points, bands at 5 k-points): 33 s on 32 vCPUs (Intel Xeon).", "r²SCAN+rVV10 single point with independent-particle optics (16 atoms, 40 k-points, 211 bands, k·p interpolation between the k-points): 4.1 min on 4 vCPUs (Intel Xeon).", "r²SCAN+rVV10 single point with independent-particle optics (16 atoms, 40 k-points, 1 k-point for the optics, 66 empty bands): 1.7 min on 4 vCPUs (Intel Xeon).", "Together these used 41 vCPU-minutes."]}}